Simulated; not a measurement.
{"formula": "LiOH", "space_group": "P4/nmm", "property": "large polarons", "method": {"name": "r²SCAN+rVV10, by Fröhlich's model and Feynman's solution of it, from the band masses, the Born charges and the vibrations at Γ, with the response to a field in r²SCAN", "program": "dft", "known_error": "In our tests on six simple semiconductors and halides, the electrons' coupling lay within 20% of the value that follows from measurements in five (listed by Devreese, arXiv:cond-mat/0004497) and was half of it in CuCl (whose measured phonon we took from memory), and holes, edges of d or f bands and compounds of Pb, Bi or Po weren't tested."}, "notes": ["Masses are in electron masses, at the polar phonons' energy from each band edge, and α is the Fröhlich coupling. The model leaves out short-range forces, which can trap a carrier whatever its α.", "The remaining notes are on the crystal's structure and ground state.", "A real form can lie above another if it is made at high pressure or temperature. DFT can also misrank two forms, as r²SCAN puts rutile above anatase, and hcp Co above bcc.", "The gap in r²SCAN+rVV10 is typically 20 to 30% too narrow, by our tests."], "caution": "Some of these results are doubtful; see the notes after them.", "structure": {"origin_choice": 2, "cell": {"a": 3.497, "c": 4.17}, "sites": [["Li", "2a", 0.75, 0.25, 0], ["O", "2c", 0.25, 0.25, 0.2028], ["H", "2c", 0.25, 0.25, 0.4332]], "relaxed_in": "r²SCAN+rVV10", "starting_structure": "a measured one from the Crystallography Open Database"}, "values": {"electron_frohlich_coupling": 2.94, "electron_polaron_binding_meV": 253, "electron_polaron_mass_m_e": 1.3, "hole_frohlich_coupling": 5.89, "hole_polaron_binding_meV": null, "hole_polaron_mass_m_e": null, "mean_longitudinal_polar_phonon_meV": 83}, "ground_state": {"method": "r²SCAN+rVV10", "program": "dft", "energy_above_hull_meV_per_atom": 7, "magnetic_order": "none"}, "notes_on_the_results": {"notes": ["ε∞ is 2.23 and ε₀ is 6.18, and 1/ε∞ − 1/ε₀, as a mean over directions, is 0.277. The longitudinal polar modes that screen most lie between 52 and 91 meV.", "Electrons, at Γ: the conductivity mass is 0.68, and α uses ⟨√m⟩² = 0.68. Summed over the polar modes, α is 2.94, and with a mean phonon of 83 meV the length √(ħ/2mω) is 8.2 Å. The polaron is bound by 253 meV, and its mass is 1.3.", "Holes, at Γ: the conductivity mass is 3.2, and α uses ⟨√m⟩² = 2.7, over 2 bands. Summed over the polar modes, α is 5.89, and with a mean phonon of 83 meV the length √(ħ/2mω) is 4.1 Å. The polaron is bound by 542 meV, and its mass is 27. The bands' mixing, which is left out, would make the polaron heavier. By direction and band, the masses run from about 0.89 to 6.4 or more, so one mass stands for them only roughly. The polaron's binding and mass count as no value, since so strongly coupled a carrier may well trap itself and hop, which a large polaron's model doesn't describe.", "The remaining notes are on the crystal's structure and ground state.", "Its volume ends 6% smaller than in the measured structure from which it began. The calculation leaves out thermal and zero-point expansion.", "The crystal lies 7 meV per atom above another structure of this formula, one from our own calculations in space group P4_2/mbc."]}, "run_times": {"this_property": ["r²SCAN+rVV10 finite-difference Γ-point phonons with their ground state (6 atoms, 192 k-points): 19 s on 4 vCPUs (AMD EPYC).", "r²SCAN DFPT permittivity and Born charges with their ground state (6 atoms, 192 k-points, further k-points of its own for the field's response): 6 s on 4 vCPUs (AMD EPYC).", "r²SCAN+rVV10 single point with band energies (6 atoms, 192 k-points, bands at 49 k-points): 6 s on 4 vCPUs (AMD EPYC).", "Together these used 2.1 vCPU-minutes."]}}